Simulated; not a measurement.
{"formula": "CaPt4Ga2", "space_group": "P4_2/mnm", "property": "Bader charges", "method": {"name": "r²SCAN, with Bader's analysis of the density", "program": "our DFT code", "known_error": "In our tests on over 100 crystals, our DFT code's and VASP's mean charges of an element differed by 0.01 e in the median, and by about 0.3 e at most, in perchlorates, where our DFT code's match a calculation with all the electrons."}, "notes": ["A Bader charge is not an oxidation state: in a salt it's usually smaller, and in an alloy it also counts how the atoms share the space.", "Our own script averages the atoms' charges, and gives any maximum of the density on a bond between two like atoms of a non-metal or metalloid to those atoms.", "Electrons between the atoms, as in an electride, count as an atom's unless the density has a maximum there.", "The values leave out spin–orbit coupling."], "structure": {"cell": {"a": 7.784, "c": 3.973}, "sites": [["Ca", "2a", 0, 0, 0], ["Pt", "8i", 0.1662, 0.5803, 0], ["Ga", "4f", 0.2738, 0.2738, 0]], "relaxed_in": "r²SCAN", "starting_structure": "a calculated one from the Alexandria database"}, "values": {"mean_charges_e": {"Ca": 1.46, "Pt": -0.69, "Ga": 0.65}, "mean_basin_volumes_Å3": {"Ca": 13.2, "Pt": 20.5, "Ga": 12.6}}, "ground_state": {"method": "r²SCAN", "program": "our DFT code", "energy_above_hull_meV_per_atom": 29, "magnetic_order": "none"}, "run_times": {"this_property": ["Our DFT code, r²SCAN single point with Bader charges (14 atoms, 400 k-points): 38 s on 4 vCPUs (AMD EPYC)."]}}